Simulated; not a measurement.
{"formula": "Sr7GeN6", "space_group": "Pbcn", "property": "point defect", "of": {"defect": "interstitial H"}, "method": {"name": "HSE06 supercell at one k-point, with the atoms held where r²SCAN left them after a search in PBEsol, and corrected for its size", "program": "VASP 6.6.1, with our DFT code for the band gap and the permittivities, and pydefect 0.10.1 for the correction", "known_error": "Hydrogen's levels were 0.09 eV from measured ones on average in eight semiconductors."}, "notes": ["Charges from +1 to −1 were calculated, in a supercell of 112 atoms whose images lie 13.1 Å apart. There, at one mean-value k-point, away from Γ, VASP relaxed eleven defect structures with PBEsol, and then, with r²SCAN, the best at each charge that the defect held. A relaxation stops, often at its first step in the second functional, once it is predicted to gain under 4 meV more in the first or 8 meV in the second, and that gain is counted. One that runs out of steps may have up to 50 meV left. The size correction (after Kumagai and Oba) uses a static permittivity of 17 to 20 by axis.", "Only its likeliest places were calculated, so a lower one may have been missed. Only the nearest neighbours are listed, so longer bonds may be left out.", "The remaining notes are on the crystal's structure and ground state.", "The gap in r²SCAN is typically 20 to 30% too narrow, by our tests."], "caution": "Some of these results are doubtful; see the notes after them.", "structure": {"cell": {"a": 11.555, "b": 6.565, "c": 13.832}, "sites": [["Sr", "4c", 0, 0.0624, 0.25], ["Sr", "8d", 0.0383, 0.2367, 0.5211], ["Sr", "8d", 0.205, 0.3914, 0.1228], ["Sr", "8d", 0.2253, 0.3555, 0.8741], ["Ge", "4c", 0, 0.5725, 0.25], ["N", "8d", 0.0448, 0.4043, 0.3559], ["N", "8d", 0.1264, 0.2572, 0.7091], ["N", "8d", 0.1661, 0.0945, 0.9975]], "relaxed_in": "r²SCAN", "starting_structure": "a measured one from the Crystallography Open Database"}, "values": {"host_band_gap_eV": 2.15, "stable_charges": [1, -1], "further_charges_may_be_stable": true, "transition_levels": [{"charges": "+1/-1", "above_valence_band_eV": 2.06, "below_conduction_band_eV": 0.1}]}, "ground_state": {"method": "r²SCAN", "program": "our DFT code", "energy_above_hull_meV_per_atom": 0, "magnetic_order": "none"}, "notes_on_the_results": {"notes": ["VASP then ran HSE06 on three of the defect's structures and on the perfect cell, with the atoms held. Those are the states that were stable in r²SCAN or might become so, and the hybrid hasn't tested any other charge. The valence-band top is the perfect cell's highest level, moved by r²SCAN's step from its k-point to the true top, and the gap of 2.2 eV is HSE06's by our DFT code.", "As the Fermi level rises through the gap, the defect's charge goes from +1 to −1. (+1/−1) lies 2.06 eV above the valence-band top and 0.10 eV below the conduction-band bottom. It takes more than one electron at once, but there the charge 0 lies 0.08 eV higher by a hydrogen-like estimate, so near that a negative U isn't shown.", "Counting from the valence-band top, the study from r²SCAN's energies, in the same gap, has (+1/−1) at 2.03 eV.", "At a charge of +1, it has 1 N at 1.04 Å. At a charge of −1, it has 4 Sr at 2.20 to 2.34 Å and 1 N at 2.62 Å.", "The level (+1/−1) lies so near the conduction-band bottom that the charge −1 may not be stable."]}, "run_times": {"this_property": ["Our DFT code, r²SCAN single point (56 atoms, 8 k-points): 30 s on 4 vCPUs (AMD EPYC).", "Our DFT code, HSE06 single point with band energies (56 atoms, 6 k-points, bands at 1 k-point): 3.9 min on 32 vCPUs (AMD EPYC).", "Our DFT code, r²SCAN single point with band energies (56 atoms, 45 k-points, bands at 4 k-points): 21 s on 16 vCPUs (AMD EPYC).", "Our DFT code, r²SCAN DFPT Γ-point phonons, permittivity and Born charges with their ground state (56 atoms, 16 k-points, further k-points of its own for the field's response): 6.5 min on 16 vCPUs (AMD EPYC).", "pydefect, finite-size charge corrections, 13 runs: 2 to 3 s each on 4 vCPUs (AMD EPYC), summing to 29 s.", "Its runs, timed or not, include those on the perfect crystal, and the semilocal search for the defect's structures."]}}